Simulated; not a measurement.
{"formula": "Rb2CuFe(CN)6", "space_group": "I4/mmm", "property": "dielectric response", "method": {"name": "r²SCAN finite displacements for the vibrations and the Born charges, by forces and Berry phases, and HSE06 perturbation theory for the electronic permittivity, at 0 K, in its magnetic order", "program": "dft", "known_error": "In our tests of this method on magnetic insulators in which HSE06 gave a value, most of them with a U, the electronic permittivity was typically 5% from the measured one (12 crystals, whose mean errors reached 10%), and the static one typically 7% (15, many measured at room temperature, whose mean errors reached 21%)."}, "notes": ["Perturbation theory here doesn't take r²SCAN with spin, so the electronic permittivity is HSE06's, on the same structure.", "The indices and the reflectance, at normal incidence, hold well below the gap and above the vibrations, and the polarisability is by Clausius and Mossotti's relation. A single permittivity is a mean over directions, and the single index and the reflectance follow from the mean electronic permittivity. The principal indices are listed lowest first, and the birefringence is their spread.", "Tensors have x along a and y in the plane of a and b, and a Born tensor is that of the atom at its site's listed position, with a row for each direction of the field. An element's sites are numbered in the structure's order.", "The listed frequencies are harmonic, at Γ and transverse, with each degenerate set given once, and a negative one is imaginary. Stability away from Γ wasn't calculated.", "The remaining notes are on the crystal's structure and ground state.", "r²SCAN can choose the wrong magnetic order, or give one to a crystal that really has none."], "caution": "Some of these results are doubtful; see the notes after them.", "values": {"static_permittivity": null, "electronic_permittivity": 2.77, "ionic_permittivity": null, "refractive_index": 1.66, "principal_refractive_indices": [1.63, 1.679, 1.679], "birefringence": 0.049, "reflectance_below_the_gap": 0.062, "electronic_polarisability_Å3_per_formula_unit": 24.2, "static_permittivity_tensor": null, "electronic_permittivity_tensor": [[2.82, 0, 0], [0, 2.82, 0], [0, 0, 2.66]], "born_charges_e": [{"site": "Rb", "mean": 1.23, "tensor": [[1.24, 0, 0], [0, 1.24, 0], [0, 0, 1.23]]}, {"site": "Cu", "mean": 2.28, "tensor": [[2.26, 0, 0], [0, 2.26, 0], [0, 0, 2.31]]}, {"site": "Fe", "mean": -2.62, "tensor": [[-2.75, 0, 0], [0, -2.75, 0], [0, 0, -2.36]]}, {"site": "C1", "mean": 0.7, "tensor": [[0.22, 0, 0], [0, 0.22, 0], [0, 0, 1.68]]}, {"site": "C2", "mean": 0.93, "tensor": [[1.27, 0.97, 0], [0.97, 1.27, 0], [0, 0, 0.25]]}, {"site": "N1", "mean": -1.19, "tensor": [[-0.74, 0, 0], [0, -0.74, 0], [0, 0, -2.1]]}, {"site": "N2", "mean": -1.22, "tensor": [[-1.5, -0.93, 0], [-0.93, -1.5, 0], [0, 0, -0.64]]}], "infrared_active_frequencies_cm-1": [-15, 15, 70, 116, 248, 259, 264, 442, 489, 505, 614, 623, 2108, 2146], "permittivity_that_each_adds": null, "other_optical_frequencies_cm-1": [-68, -50, 13, 30, 142, 187, 298, 344, 347, 432, 486, 486, 526, 533, 544, 2129, 2152, 2210], "highest_polar_longitudinal_frequency_cm-1": 2171}, "structure": {"cell": {"a": 7.061, "c": 10.985}, "sites": [["Rb", "4d", 0, 0.5, 0.25], ["Cu", "2a", 0, 0, 0], ["Fe", "2b", 0, 0, 0.5], ["C", "4e", 0, 0, 0.3286], ["C", "8h", 0.3128, 0.3128, 0], ["N", "4e", 0, 0, 0.2221], ["N", "8h", 0.1961, 0.1961, 0]], "relaxed_in": "r²SCAN", "starting_structure": "a calculated one from the Materials Project"}, "ground_state": {"method": "r²SCAN", "program": "dft", "energy_above_hull_meV_per_atom": 141, "magnetic_order": "ferromagnetic", "kind_of_order_is_decided_in_this_method": false}, "notes_on_the_results": {"notes": ["The static permittivity is too unsure to count as a result. A vibration at Γ is imaginary, at 68i cm⁻¹, so in r²SCAN the crystal would distort, unless zero-point motion or heat holds it. The ions' response holds only at a minimum. Moving the atoms along the vibration at 68i cm⁻¹ would lower the space group to C2/m, or further, depending on how its components are combined. From the electrons and the real vibrations alone, the static permittivity would be 56.4 in the plane of a and b and 7.00 along c, with a mean of 39.9. That leaves out a polar vibration that came out imaginary or at zero, so a real crystal's value may be far higher for a field along that vibration's dipole.", "The lowest optical vibration's kinetic energy is 78% N and 22% C, and the highest one's 55% C and 45% N.", "By site, the lowest vibration's kinetic energy is 47% N1, 30% N2 and 12% C1.", "Where the gap without exact exchange is narrow or closed, as it is here, HSE06's electronic permittivity can be far off.", "Whether it has a gap depends on its magnetic state, since it is a metal in at least one other that was tried.", "The structure's symmetry forbids piezoelectricity.", "For comparison, the crystal was relaxed again and calculated wholly in PBEsol, with a U of 7 eV on Cu and 3.5 eV on Fe. Its volume there is the same. Its gap on the k-mesh is then 1.80 eV. That gives a mean electronic permittivity of 2.98 and no firm static one, with the lowest vibration at 67i cm⁻¹. That relaxation, and any run in PBEsol with phonons or Berry phases, count in this record's times, but not in its values.", "The remaining notes are on the crystal's structure and ground state.", "The crystal's relaxation began in space group Fm-3m with 16 atoms in the primitive cell, and didn't keep that symmetry.", "The magnetic order is undecided, since the lowest states are too close to rank with confidence.", "Without a U, the gap in r²SCAN of a compound with moments on an open d shell can be several times too narrow."]}, "run_times": {"this_property": ["r²SCAN finite-difference Γ-point phonons with their ground state (16 atoms, 5×5×5 k-mesh, spin-polarised): 8.3 min on 16 vCPUs (Intel Xeon).", "r²SCAN single point with Berry-phase polarisation, 19 runs (16 atoms, 6×6×6 k-mesh, spin-polarised): 13 to 69 s each on 16 vCPUs, summing to 9.2 min.", "HSE06 single point (16 atoms, 3×3×3 k-mesh, spin-polarised): 38 s on 16 vCPUs (Intel Xeon).", "HSE06 DFPT permittivity and Born charges with their ground state (16 atoms, 3×3×3 k-mesh, further k-points of its own for the field's response, spin-polarised): 3.4 min on 32 vCPUs (Intel Xeon).", "PBEsol+U single point, 3 runs (spin-polarised): from 27 s (16 atoms, 144 k-points) to 48 s (32 atoms, 36 k-points) on 4 vCPUs (Intel Xeon), summing to 2.0 min.", "PBEsol+U search for the lowest filling of the orbitals (32 atoms, 4 k-points, spin-polarised, light settings): 28 s on 4 vCPUs (Intel Xeon).", "PBEsol+U relaxation, 2 runs (32 atoms, spin-polarised): 21 s (72 k-points, 2 steps) and 24 s (36 k-points, 6 steps) on 16 vCPUs (Intel Xeon).", "PBEsol+U single point with band energies, 2 runs (16 atoms, 144 k-points, spin-polarised): 12 s (bands at 29 k-points) and 13 s (bands at 42 k-points) on 16 vCPUs (Intel Xeon).", "PBEsol+U DFPT Γ-point phonons, permittivity and Born charges with their ground state (16 atoms, 75 k-points, further k-points of its own for the field's response, spin-polarised): 2.2 min on 16 vCPUs (Intel Xeon).", "Together these used 7.7 vCPU-hours."]}}